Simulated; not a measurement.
{"title": "Oxidant's insertion, on α-cristobalite SiO₂(101) with 4.9 single silanols per nm²: first AlMe₂(OiPr) monomer binds at O–H and loses Me as CH₄; and in this step O₃ enters a C–H bond of the grafted group's OiPr", "sort": "oxidant's insertion", "process": "Steps of this sort occur in a co-reactant's half-cycle of atomic layer deposition. These molecules and this surface are one of many combinations that were calculated for comparison, and need not be a working process.", "equation": "O–AlMe(OiPr)* + O₃ → O–AlMe(OCMe₂–OOOH)*", "notation": "A star marks what is bound to the surface. The atoms before a grafted atom count the surface's hydrogens that its ligands have taken, and it may be bonded to more. Me is methyl and OiPr is isopropoxo.", "surface": "α-cristobalite SiO₂(101) with 4.9 single silanols per nm², carrying the product of O–H* + AlMe₂(OiPr) → O–AlMe(OiPr)* + CH₄. Its Al atom is bonded to one O and one OH of the face's own", "molecules": ["AlMe₂(OiPr), isopropoxodimethylaluminium (DMAI)", "O₃, ozone"], "series": [{"series": "on several surfaces: first AlMe₂(OiPr) monomer binds at X–H and loses Me as CH₄; and in this step O₃ enters a C–H bond of the grafted group's OiPr", "what_changes": "the surface", "here": "α-cristobalite SiO₂(101) with 4.9 single silanols per nm²"}, {"series": "on α-cristobalite SiO₂(101) with 4.9 single silanols per nm²: first AlMe₂(OiPr) monomer binds at O–H and loses Me as CH₄; and in this step O₃ enters a C–H bond of the grafted group's L", "what_changes": "which ligand L reacts", "here": "OiPr"}], "method": {"slab": "The slab was cut from the bulk crystal, with two sheets of tetrahedra. Its lowest layers are held at the bulk's places, and their cut bonds are capped with H. Its top was annealed with the learned potential PET-MAD-S 1.6, and r²SCAN+rVV10 then chose among several forms. The cell has r²SCAN+rVV10's own lattice constants. For this record DFT relaxed all but the 40 held atoms of the slab's 127 (AlSi₃₂C₄H₂₅O₆₅), in a periodic cell of 12.86 by 12.86 Å at 99° (1.63 nm²) that is 27.5 Å high.", "dft": "Plane-wave PAW DFT in our DFT code, with a cutoff of 540 eV (around which the plane waves fade out), the Γ point alone, Gaussian smearing of 0.01 eV and a dipole correction. Each gas is one molecule in a box, at the same cutoff. Structures were converged on r²SCAN+rVV10's own forces, to 0.03 eV/Å unless a doubt says otherwise, by our optimiser, in which a learned potential only chooses the next point. Each energy is then a single point with a search for lower electronic states, magnetic ones included. The values in HSE06-D3(BJ), rev-vdW-DF2 and RPBE are such single points on r²SCAN+rVV10's structures, and not those methods' own minima or saddles. RPBE has no dispersion term, so can put a state that dispersion binds, as it does a large adsorbed molecule, far too high. The values on a finer k-mesh are single points on the same structures. VASP 6.6.1 repeated r²SCAN+rVV10's single points, with its own PAW datasets and a cutoff of 600 eV.", "search": "Paths were searched with the potential PET-MAD (PET-MAD-S 1.6, learned from r²SCAN without spin), with D3(BJ) added. From 1 choice of reacting atoms it relaxed 215 poses with the bonds half made, tried to climb from 29 of them to saddles, and drove the bonds from 20 other starts, and found 7 paths, repeats included. A second learned potential made 136 further searches for saddles and relaxed 200 poses of the adsorbed gas. 2 of the lowest paths were then tried in DFT. The record gives one that runs downhill from the gas if there is one, and otherwise the lowest, preferring those without side reactions. Each saddle has a negative curvature in DFT, and was followed down on both sides. A lower path, or another reaction altogether, may exist. Any barrier between the gas and the path's start wasn't searched for in DFT.", "zero_point_terms": "They are harmonic, from the vibrations of 14 atoms at and around the reacting bonds, with all the others held. Each is for r²SCAN+rVV10's own states, and needn't suit a method whose value is between others.", "warnings": "The optimiser's points go through the program's interface for dynamics, which can warn of a trajectory's energy whenever the search jumps to an unrelated structure. A real change of electronic state at a given structure shows against its single point, and is then listed as a doubt."}, "known_errors": ["This sort of step hasn't been checked against measurements. Where 17 of our saddles' energies from the gas were set against experiments, mostly for small molecules on silicon and metals, r²SCAN+rVV10 was off by 0.38 eV on average (70% of their mean size), and too low in 16. On the same structures the error was 0.30 eV (55%) in rev-vdW-DF2, 0.28 eV (51%) in RPBE.", "In 97 random steps of this kind, searched with one potential, a second search with twice the tries found a path more than 0.1 eV lower, or one with no barrier, in 16, where barriers averaged 0.9 eV. Three slower ones hadn't ended, and neither search can find a mechanism that wasn't among its routes.", "On our structures, mostly of non-metals, VASP's single points repeated 133 of r²SCAN+rVV10's barriers to 0.008 eV on average (1% of their mean size), and 159 reaction energies to 0.012 eV (1%). A finer k-mesh moved such values by under 0.01 eV on average (under 1%), and by 0.17 eV at most.", "Energies are electronic ones, extrapolated to no smearing, with no zero-point, thermal or entropy terms and no spin–orbit coupling. They hold for this slab and coverage, and the slab's size wasn't varied for this case."], "doubts": ["Ozone is partly a diradical, which one determinant describes poorly, so its barriers are less sure than the others'.", "Some of these results are doubtful; see the notes after them."], "reacting_bonds": {"site_and_mechanism": "at a CH bonded to two C and one O", "bonds_to_form": ["C118–O128", "H124–O130"], "bonds_to_break": ["C118–H124"]}, "outcome": "One saddle was found on the path. After that the atoms had to be dragged into the product's bonding, and fell out of it when they were let go, so the path's end is no minimum.", "values": [{"quantity": "barrier, for a part of the step", "definition": "The energy of the saddle less that of the adsorbed complex. The path itself starts 0.29 eV above the latter, and no barrier between those two was calculated.", "eV": {"r²SCAN+rVV10": 0.49, "HSE06-D3(BJ)": 0.6, "rev-vdW-DF2": 0.51, "RPBE": 0.32, "r²SCAN+rVV10 on a finer k-mesh": 0.49, "r²SCAN+rVV10 in VASP": 0.48}, "agreement": "The slab's 3 methods with dispersion span 0.11 eV, or 22% of r²SCAN+rVV10's value.", "zero_point_term_to_add_eV": {"r²SCAN+rVV10": -0.15}}, {"quantity": "saddle's energy from the gas, for a part of the step", "definition": "The energy of the saddle less that of the reactants apart. It's negative where the saddle lies below the gas's level.", "eV": {"r²SCAN+rVV10": 0.06, "HSE06-D3(BJ)": 0.31, "rev-vdW-DF2": 0.15, "RPBE": 0.4, "r²SCAN+rVV10 on a finer k-mesh": 0.06, "r²SCAN+rVV10 in VASP": 0.05}, "agreement": "The slab's 3 methods with dispersion agree on the sign, and span 0.25 eV. RPBE, without dispersion, has the same sign as r²SCAN+rVV10.", "zero_point_term_to_add_eV": {"r²SCAN+rVV10": -0.13}}, {"quantity": "adsorption energy", "definition": "The energy of the adsorbed complex less that of the reactants apart. It's negative where the gas binds, before it reacts. Only places near the reacting sites were searched.", "eV": {"r²SCAN+rVV10": -0.43, "HSE06-D3(BJ)": -0.28, "rev-vdW-DF2": -0.36, "RPBE": 0.08, "r²SCAN+rVV10 on a finer k-mesh": -0.43, "r²SCAN+rVV10 in VASP": -0.44}, "agreement": "The slab's 3 methods with dispersion agree on the sign, and span 0.15 eV, or 35% of r²SCAN+rVV10's value. RPBE, without dispersion, has the opposite sign to r²SCAN+rVV10.", "zero_point_term_to_add_eV": {"r²SCAN+rVV10": 0.03}}, {"quantity": "reaction energy to the lowest product found", "definition": "The same equation's energy, to the lowest product of a separate search over sites and conformers, which a learned potential proposed and DFT relaxed. No path to that product was calculated. This case's series take this value. Its route or site, before it relaxed: at a CH bonded to two C and one O. In it C118 is bonded to O120, O128, C119 and C117; H124 is bonded to O130; O128 is bonded to C118 and O129; O130 is bonded to H124 and O129. Its total moment in r²SCAN+rVV10 is 0.0 μB, unlike that of the path's end.", "eV": {"r²SCAN+rVV10": -2.59, "HSE06-D3(BJ)": -2.48, "rev-vdW-DF2": -2.22, "RPBE": -1.5, "r²SCAN+rVV10 on a finer k-mesh": -2.59, "r²SCAN+rVV10 in VASP": -2.61}, "agreement": "The slab's 3 methods with dispersion agree on the sign, and span 0.37 eV, or 14% of r²SCAN+rVV10's value. RPBE, without dispersion, has the same sign as r²SCAN+rVV10."}], "notes": ["Where two minima follow each other on the path, the saddle between them wasn't located. They can differ in conformation or in bonding.", "No rate is given, since the barrier or the vibrations that were calculated don't support one."], "states": {"about": "All of these are r²SCAN+rVV10's, unless a key names another method. An atom's number is its place in the cell, and a bonded neighbour is any atom within about 1.3 times the sum of the covalent radii, which at a saddle can be a mere contact. Energies count from the surface before the step, with any arriving gas far away. An imaginary wavenumber is from DFT's curvature along a direction that the optimiser's model gave, so its size is a lower limit. Atoms' moments are Hirshfeld's. A slab's gap and edges are those of the whole thin slab at its k-points, surface states and underside included, so they aren't the material's own. Where a molecule has no bound empty level, its LUMO is a state of its box. The dipole is the whole cell's, and is positive where its positive end is on top.", "in_order": [{"state": "the surface before the step", "is": "a minimum", "lengths_Å": {"C118–H124": 1.1}, "bonded_neighbours_Å": {"C118": "H124 1.10, O120 1.43, C117 1.52, C119 1.52", "H124": "C118 1.10"}, "bader_charges_e": {"C118": 0.57, "H124": -0.03}, "gap_eV": {"r²SCAN+rVV10": 5.28, "HSE06-D3(BJ)": 6.23}, "band_edges_from_the_vacuum_eV": {"r²SCAN+rVV10": {"highest_filled": -6.73, "lowest_empty": -1.45}, "HSE06-D3(BJ)": {"highest_filled": -7.49, "lowest_empty": -1.26}}, "dipole_e_Å": 0.06}, {"state": "the arriving gas", "is": "a molecule of O₃", "bonded_neighbours_Å": {"O128": "O129 1.27", "O130": "O129 1.27"}, "bader_charges_e": {"O128": -0.1, "O130": -0.1}, "moments_muB": {"molecule": 0.0, "O128": 0.34, "O130": -0.34}, "homo_lumo_gap_eV": {"r²SCAN+rVV10": 2.37, "HSE06-D3(BJ)": 4.42}}, {"state": "the adsorbed complex", "is": "a minimum off the path, the lowest that was found with the gas whole, which may lie at another site", "energy_eV": -0.43, "lengths_Å": {"O130–H108": 1.81, "O130–O104": 2.78}, "bonded_neighbours_Å": {"O104": "H108 0.98, Si81 1.68, Al112 1.95", "H108": "O104 0.98", "O130": "O129 1.28"}, "bader_charges_e": {"O104": -1.54, "H108": 0.66, "O130": -0.19, "sum over the atoms from the gas": -0.03}, "moments_muB": {"cell": 0.0, "O128": 0.21, "O130": -0.18}, "gap_eV": {"r²SCAN+rVV10": 0.09, "HSE06-D3(BJ)": 1.58}, "dipole_e_Å": 0.18}, {"state": "the path's start", "is": "a minimum", "energy_eV": -0.14, "lengths_Å": {"C118–O128": 3.25, "H124–O130": 2.33, "C118–H124": 1.11}}, {"state": "the saddle", "is": "a saddle", "energy_eV": 0.06, "lengths_Å": {"C118–O128": 3.48, "H124–O130": 1.29, "C118–H124": 1.27}, "angles_deg": {"H124–C118–O128": 40, "C118–H124–O130": 177}, "imaginary_wavenumber_per_cm": 776, "bonded_neighbours_Å": {"C118": "H124 1.27, O120 1.38, C117 1.51, C119 1.51", "H124": "C118 1.27", "O128": "O129 1.28", "O130": "O129 1.38"}, "bader_charges_e": {"C118": 0.51, "H124": 0.29, "O128": -0.19, "O130": -0.35, "sum over the atoms from the gas": -0.43}, "moments_muB": {"cell": 0.0, "O128": 0.48, "O130": -0.26, "O129": 0.25, "C118": -0.22}, "gap_eV": {"r²SCAN+rVV10": 1.69, "HSE06-D3(BJ)": 2.8}, "dipole_e_Å": -0.69}, {"state": "intermediate 1", "is": "a minimum", "energy_eV": -0.22, "lengths_Å": {"C118–O128": 3.32, "H124–O130": 1.0, "C118–H124": 1.92}}, {"state": "the path's end", "is": "no minimum, but the point to which the atoms were dragged", "energy_eV": -2.68, "lengths_Å": {"C118–O128": 1.7, "H124–O130": 0.96, "C118–H124": 3.94}, "other_bonds_since_the_reactants": "Al112–O130 formed, and O104–Al112 and O129–O130 parted"}]}, "structures": {"about": "Positions in Å of the reacting groups and the atoms that hold them, with the vacuum along +z. The slab is periodic in its plane, so two bonded atoms may be printed a cell apart. The minima and saddles are r²SCAN+rVV10's.", "the path's start": "C117 2.52 14.84 17.23; C118 3.46 14.06 16.33; C119 4.45 14.96 15.61; O120 2.69 13.33 15.38; H124 4.03 13.34 16.94; O128 5.36 14.00 18.97; O129 4.38 13.42 19.51; O130 4.03 12.30 19.03", "the saddle": "C117 2.93 15.42 16.55; C118 3.48 14.04 16.33; C119 4.98 13.96 16.19; O120 2.78 13.34 15.36; H124 3.25 13.46 17.43; O128 4.21 14.37 19.71; O129 3.03 13.95 19.48; O130 2.99 12.91 18.57"}, "notes_on_the_results": {"doubts": ["By the path's end, O129–O130 parted too. The equation doesn't show that, and the energies include it.", "Another proposed path, which might be lower, came to nothing in DFT. It reacted in another way first.", "The total spin changes between intermediate 1 and the path's end. The crossing between the spin states wasn't calculated, and may lie higher or slow the step.", "The program warned of the electronic state or energy of intermediate 1 (changed order).", "The single point of the path's end, whose energy is the one used, lies 0.18 eV below the run that made its structure, so the two are probably in different electronic states."]}, "run_times": ["search for the lowest product with the learned potential PET-MAD and D3(BJ), 2 runs (130 to 132 atoms): 746 to 1,159 s each on 16 vCPUs (AMD EPYC).", "first guesses at the step's saddles with the learned potential PET-MAD and D3(BJ), 2 runs (130 to 132 atoms): 472 to 565 s each on 16 vCPUs (AMD EPYC).", "relaxations with a learned potential, and not DFT, 3 runs (127 to 130 atoms): 31 to 90 s each on one shared H100.", "checks of the proposed structures with the learned potential PET-MAD and D3(BJ), 3 runs (130 to 132 atoms): 41 to 265 s each on 8 vCPUs (AMD EPYC, Intel Xeon).", "r²SCAN+rVV10 relaxation in our DFT code, with the learned potential PET-MAD choosing the steps, 14 runs (112 to 130 atoms): 32 to 685 s each on 16 vCPUs (AMD EPYC, Intel Xeon).", "r²SCAN+rVV10 single point in our DFT code, with a search for lower electronic states, 24 runs (112 to 130 atoms): 43 to 496 s each on 16 vCPUs (AMD EPYC, Intel Xeon).", "r²SCAN+rVV10 relaxation of a molecule in our DFT code, with the learned potential PET-MAD choosing the steps, 3 runs (3 to 20 atoms): 18 to 55 s each on 8 vCPUs (AMD EPYC).", "r²SCAN+rVV10 single point of a molecule in our DFT code, with a search for lower electronic states, 4 runs (3 to 20 atoms): 31 to 57 s each on 8 vCPUs (AMD EPYC).", "search for the step's paths with the learned potential PET-MAD and D3(BJ) (130 atoms): 6,751 s on 16 vCPUs (AMD EPYC).", "searches for saddles and their ends with a learned potential, and not DFT, 3 runs (130 atoms): 21 to 351 s each on one shared H100.", "r²SCAN+rVV10 search for saddles and their ends in our DFT code, with the learned potential PET-MAD choosing the steps, 2 runs (130 atoms): 8,784 to 13,290 s each on 16 vCPUs (AMD EPYC, Intel Xeon).", "rev-vdW-DF2 single point in our DFT code, with a search for lower electronic states, 2 runs (127 to 130 atoms): 61 to 71 s each on 16 vCPUs (AMD EPYC).", "RPBE single point in our DFT code, with a search for lower electronic states, 2 runs (127 to 130 atoms): 44 to 49 s each on 16 vCPUs (AMD EPYC).", "HSE06-D3(BJ) single point in our DFT code, with a search for lower electronic states, 2 runs (127 to 130 atoms): 17 s each on one H200.", "ωB97M-V single point in our DFT code, with a search for lower electronic states (130 atoms): 34 s on one H200.", "rev-vdW-DF2 single point of a molecule in our DFT code, with a search for lower electronic states (3 atoms): 19 s on 8 vCPUs (AMD EPYC).", "RPBE single point of a molecule in our DFT code, with a search for lower electronic states (3 atoms): 10 s on 8 vCPUs (AMD EPYC).", "HSE06-D3(BJ) single point of a molecule in our DFT code, with a search for lower electronic states (3 atoms): 12 s on 8 vCPUs (AMD EPYC).", "rev-vdW-DF2 single points on 2 structures in our DFT code, with a search for lower electronic states (130 atoms): 373 s on 16 vCPUs (AMD EPYC).", "RPBE single points on 2 structures in our DFT code, with a search for lower electronic states (130 atoms): 257 s on 16 vCPUs (AMD EPYC).", "HSE06-D3(BJ) single points on 2 structures in our DFT code, with a search for lower electronic states (130 atoms): 31 s on one H200.", "r²SCAN+rVV10 single points on 2 structures in our DFT code, with a search for lower electronic states (130 atoms): 940 s on 16 vCPUs (AMD EPYC).", "r²SCAN+rVV10 force constants by finite differences in our DFT code, 3 runs (127 to 130 atoms): 633 to 7,726 s each on 16 vCPUs (AMD EPYC).", "r²SCAN+rVV10 force constants by finite differences in our DFT code (3 atoms): 103 s on 8 vCPUs (AMD EPYC)."]}